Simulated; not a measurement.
{"formula": "SrO", "space_group": "Fm-3m", "property": "point defect", "of": {"defect": "O vacancy"}, "method": {"name": "HSE06 supercell at one k-point, with the atoms held where r²SCAN left them after a search in PBEsol, and corrected for its size", "program": "VASP 6.6.1, with our DFT code for the band gap and the permittivities, and pydefect 0.10.1 for the correction", "known_error": "Seven anion vacancies' levels were 0.5 eV from measured ones on average."}, "notes": ["Charges from +2 to 0 were calculated, in a supercell of 54 atoms whose images lie 10.9 Å apart. There, at one mean-value k-point, away from Γ, VASP relaxed five defect structures with PBEsol, and then, with r²SCAN, the best at each charge that the defect held. A relaxation stops, often at its first step in the second functional, once it is predicted to gain under 4 meV more in the first or 8 meV in the second, and that gain is counted. One that runs out of steps may have up to 50 meV left. The size correction (after Kumagai and Oba) uses a static permittivity of 17.0.", "The remaining notes are on the crystal's structure and ground state.", "The gap in r²SCAN is typically 20 to 30% too narrow, by our tests."], "caution": "Some of these results are doubtful; see the notes after them.", "structure": {"cell": {"a": 5.16}, "sites": [["Sr", "4a", 0, 0, 0], ["O", "4b", 0.5, 0.5, 0.5]], "relaxed_in": "r²SCAN", "starting_structure": "a measured one from the Crystallography Open Database"}, "values": {"host_band_gap_eV": 4.8, "stable_charges": [2, 1, 0], "further_charges_may_be_stable": true, "transition_levels": [{"charges": "+2/+1", "above_valence_band_eV": 2.17, "below_conduction_band_eV": 2.62}, {"charges": "+1/0", "above_valence_band_eV": 3.82, "below_conduction_band_eV": 0.98}]}, "ground_state": {"method": "r²SCAN", "program": "our DFT code", "energy_above_hull_meV_per_atom": 0, "magnetic_order": "none"}, "notes_on_the_results": {"notes": ["VASP then ran HSE06 on three of the defect's structures and on the perfect cell, with the atoms held. Those are the states that were stable in r²SCAN or might become so, and the hybrid hasn't tested any other charge. The valence-band top is the perfect cell's highest level, moved by r²SCAN's step from its k-point to the true top, and the gap of 4.8 eV is HSE06's by our DFT code.", "As the Fermi level rises through the gap, the defect's charge goes from +2 to +1, then 0. (+2/+1) lies 2.17 eV above the valence-band top and 2.62 eV below the conduction-band bottom. (+1/0) lies 3.82 eV above the valence-band top and 0.98 eV below the conduction-band bottom. No negative state was found to be stable in the gap.", "Counting from the valence-band top, the study from r²SCAN's energies, in the same gap, has (+2/+1) at 2.20 eV; (+1/0) at 3.94 eV.", "At a charge of +2, its 6 nearest Sr (at first 2.58 Å away) move about 0.2 Å outwards. At a charge of +1, with one unpaired electron and 70% of the atoms' spin on six Sr, its 6 nearest Sr (at first 2.58 Å away) move about 0.1 Å outwards. At a charge of 0, its 6 nearest Sr (at first 2.58 Å away) move about 0.05 Å outwards.", "No run was made at a negative charge, since the search stops where PBEsol shows no level of the defect's own for more electrons, so such a state isn't ruled out.", "HSE06 often makes so wide a gap too narrow, by a few tenths of an eV or, in the widest, by over 2 eV, so levels may lie further from one edge or both than is given, and one just inside the true gap may be missed.", "The remaining notes are on the crystal's structure and ground state.", "Learned potentials relaxed some other structures of this formula and put them higher, and DFT didn't calculate them, so one may still be lower."]}, "run_times": {"this_property": ["Our DFT code, r²SCAN single point (2 atoms, 7×7×7 k-mesh): 2 s on 4 vCPUs (AMD EPYC).", "Our DFT code, HSE06 single point with band energies (2 atoms, 5×5×5 k-mesh, bands at 2 k-points): 4 s on 16 vCPUs (AMD EPYC).", "Our DFT code, r²SCAN single point with band energies (2 atoms, 8×8×8 k-mesh, bands at 4 k-points): 2 s on 4 vCPUs (AMD EPYC).", "Our DFT code, r²SCAN DFPT Γ-point phonons, permittivity and Born charges with their ground state (2 atoms, 7×7×7 k-mesh, 7×7×7 k-mesh for the density and further k-points of its own for the field's response): 7 s on 4 vCPUs (AMD EPYC).", "pydefect, finite-size charge corrections, 7 runs: 2 s each on 4 vCPUs (Intel Xeon), summing to 14 s.", "Its runs, timed or not, include those on the perfect crystal, and the semilocal search for the defect's structures."]}}